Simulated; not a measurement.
{"step": "BH3* → BH2* + H*", "face": "Rh(211)", "about": "Part of a network of reactions for the thermal atomic layer deposition of Rh on itself. The slab was cut from the crystal at rev-vdW-DF2's lattice (a = 3.811 Å), and is 8.4 Å thick, with its lowest 50% of atoms held. It has (111) terraces three atoms wide, between (100) steps. In rev-vdW-DF2's tests of this slab with Cl, CO and an adatom, a finer k-mesh than the energies' moved an energy of adsorption by up to 0.02 eV (1.3%), a wider cell (where the site was the same) by 0.006 eV (0.4%), and more held layers by 0.03 eV (1.7%), where the percentages are of those energies' mean size. The clean slab has no moment in rev-vdW-DF2, but r²SCAN+rVV10 has a magnetic state that is 2 meV an atom lower, which isn't used.", "method": "Plane-wave PAW DFT in our DFT code. rev-vdW-DF2 made the structures and vibrations, from starts that learned potentials proposed, and r²SCAN+rVV10, optB88-vdW and RPBE are single points on those structures. optB88-vdW is close kin to rev-vdW-DF2, so their agreement shows little, and RPBE has no dispersion, so it binds large fragments too weakly. A star marks what is adsorbed. Each fragment is alone in its cell on a clean face, where a film that grows is crowded and rough. Energies are electronic, with no zero-point energy unless they say so. The slab is Rh72, with its lowest 36 atoms held, in a cell of 1.07 nm² by 22.5 Å, with a dipole correction. Its k-mesh is 2×2 shifted for structures and 3×3 for energies, which are extrapolated from a Gaussian smearing of 0.2 eV. Each energy had a search for lower electronic states. rev-vdW-DF2's also tested for a magnet, and the other methods have spin only where it found one. Wavenumbers are with the slab held still, so by the reduced mass the stretch of a bond to one of its atoms is too low, by up to about half where that atom is much the lighter. Reactants and products are each at their lowest found, and apart, from runs that aren't among those timed here. Free molecules and solids were relaxed in rev-vdW-DF2 too, in cells and meshes of their own, and each method has one cutoff for them and the slab. Atoms count as bonded within 1.22 times the sum of their covalent radii plus 0.1 Å, and hollows of different stacking aren't told apart.", "search": "The learned potential PET-MAD began 18 scans and 40 guesses with the bonds half made, and refined the lowest, which it also tried at 24 other places. Another learned potential climbed from 32 copies of the lowest tops. DFT tried 3 of the lowest paths, and a lower one may exist. Moves between sites and conformers are taken to be faster than the step. One calculator jumped between all these structures, which is the likely cause of any warning on its trajectory's energy.", "known_errors": ["Against 15 barriers of small molecules on Ru, Rh, Ir and NiAl, derived from measurements (three are those of functionals that match molecular beams, one of them RPBE), the mean absolute error was 0.41 eV (46% of the mean size) in rev-vdW-DF2, 0.50 (55%) in r²SCAN+rVV10, 0.35 (39%) in optB88-vdW and 0.16 (18%) in RPBE. On average rev-vdW-DF2 put the 7 from the gas 0.56 eV (77%) too low, the 5 splittings on the surface 0.29 eV (31%) too low and the 3 recombinations 0.28 eV (22%) too high. In rev-vdW-DF2, 29 differences between them of over 0.2 eV (0.87 on average) were 58% off, and 86% had the right sign. So rev-vdW-DF2 missed our pass mark (0.2 eV and 25%, with differences under 50% off and 85% right in sign). RPBE met it. Trends between faces are barely tested. No measured case had a halogen, a precursor or a large ligand, or was on Mo or a silicide.", "A random 162 steps were searched again on PET-MAD alone, about three times as hard and from another seed. In rev-vdW-DF2 its top was over 0.1 eV lower (about 14% of a typical barrier) in 24, and that much higher in 11. Only 10 of the lower ones were converged saddles that lead to the products, and those were at most 0.5 eV lower.", "As a test of the program alone, VASP made r²SCAN+rVV10 single points on the same structures for 1099 steps of smaller fragments without spin. Its barriers differed from our DFT code's by a mean 0.004 eV (0.6% of their mean size), and by at most 0.03."], "outcome": "The top is a saddle that was converged on DFT's forces, with a negative curvature along its mode. DFT relaxations from its two sides gave the structures before and after it. Those could stop at 0.05 eV/Å, so either may be a shelf and no true minimum.", "top_above_the_reactants_eV": {"rev-vdW-DF2": 0.21, "r²SCAN+rVV10": 0.23, "optB88-vdW": 0.18, "RPBE": 0.15, "range": "0.08 eV, 42% of their mean size (0.05 eV without RPBE)"}, "top_above_the_free_molecule_eV": {"rev-vdW-DF2": -2.52, "r²SCAN+rVV10": -2.83, "optB88-vdW": -2.33, "RPBE": -2.0, "range": "0.83 eV, 34% of their mean size (0.50 eV without RPBE)", "signs": "agree"}, "reaction_energy_eV": {"rev-vdW-DF2": -0.42, "r²SCAN+rVV10": -0.47, "optB88-vdW": -0.35, "RPBE": -0.34, "range": "0.13 eV, 33% of their mean size (0.12 eV without RPBE)", "signs": "agree"}, "rates": {"about": "By transition-state theory, at kT/h over the highest in free energy of the top and the two sides, with no tunnelling, diffusion or count of equivalent paths. Where two fragments meet, a constant is per site, and is to be multiplied by both coverages. The adsorbate's atoms vibrate harmonically on a rigid slab, with imaginary modes and those under 50 cm⁻¹ raised to that, which understates the entropy of what is loosely bound.", "°C": [200, 300, 400], "forward": {"rev-vdW-DF2_zero_point_change_to_the_top_eV": -0.07, "rev-vdW-DF2_prefactor_over_the_top_at_300_°C_per_s": "3.1e+13", "log10_rate_constant_per_s": {"rev-vdW-DF2": [11.9, 12.2, 12.5], "r²SCAN+rVV10": [11.7, 12.1, 12.4], "optB88-vdW": [12.2, 12.5, 12.7], "RPBE": [12.5, 12.8, 13.0], "range": [0.8, 0.7, 0.6], "range_without_RPBE": [0.5, 0.4, 0.3]}}, "backward": {"rev-vdW-DF2_zero_point_change_to_the_top_eV": 0.04, "rev-vdW-DF2_prefactor_over_the_top_at_300_°C_per_s": "1.3e+13", "log10_rate_constant_per_s": {"rev-vdW-DF2": [5.9, 7.2, 8.1], "r²SCAN+rVV10": [5.1, 6.6, 7.6], "optB88-vdW": [6.9, 8.1, 8.9], "RPBE": [7.4, 8.4, 9.2], "range": [2.3, 1.8, 1.6], "range_without_RPBE": [1.8, 1.5, 1.3]}}, "from_the_gas": {"about": "Of an ideal gas that is trapped at every collision, and then either leaves or takes this step, on 15 sites a nm².", "collisions_per_site_and_s_at_10_Pa": [22000.0, 20000.0, 18000.0], "log10_chance_per_collision": {"rev-vdW-DF2": [0.0, 0.0, 0.0], "r²SCAN+rVV10": [0.0, 0.0, 0.0], "optB88-vdW": [0.0, 0.0, 0.0], "RPBE": [0.0, 0.0, 0.0], "range": [0.0, 0.0, 0.0], "range_without_RPBE": [0.0, 0.0, 0.0]}}}, "in_rev-vdW-DF2": {"apart": {"BH3*": "B to 3 Rh; H to 1 Rh (×3)", "BH2*": "B to 5 Rh; H to 2 Rh; H to 1 Rh", "H*": "H to 2 Rh"}, "along_the_path": {"before": {"eV_against_the_top_on_the_structures_mesh": -0.15, "parting_B1–H3_Å": 1.36, "bonded": "B to 3 Rh; H to 1 Rh (×2)"}, "top": {"eV_against_the_top_on_the_structures_mesh": 0.0, "parting_B1–H3_Å": 2.03, "bonded": "B to 3 Rh; H to 1 Rh (×2)"}, "after": {"eV_against_the_top_on_the_structures_mesh": -0.22, "parting_B1–H3_Å": 3.12, "bonded": "B to 3 Rh; H to 1 Rh; H to 2 Rh"}}, "at_the_top": {"bonds_to_the_slab_Å": {"B1–Rh(s)": [2.09, 2.12, 2.19], "H2–Rh(s)": [1.69], "H3–Rh(s)": [1.59]}, "own_bonds_Å": {"B1–H2": 1.41, "B1–H4": 1.21}, "bader_charge_e": 0.02, "bader_charges_e": {"B1": 0.91, "H2": -0.28, "H3": -0.08, "H4": -0.54}, "work_function_eV": {"clean": 5.15, "with_it": 5.3}, "d_band_centre_of_the_bonded_atoms_when_clean_eV": -1.69, "largest_move_of_a_slab_atom_Å": 0.11, "wavenumbers_cm-1": "312i 224 256 330 423 473 562 737 1168 1695 1930 2500", "structure_Å": "B1 0.00 0.00 1.22; H2 -0.29 1.29 1.69; H3 1.96 -0.32 1.64; H4 -0.41 -0.71 2.10; Rh(s) -0.72 -0.86 -0.66; Rh(s) -0.40 1.73 0.06; Rh(s) 1.76 -0.04 0.08"}}, "notes": ["No barrier was sought between the gas and its adsorbed state."], "run_times": ["a search for a fragment's poses with the learned potential PET-MAD (76 atoms): 149 s on 16 vCPUs (Intel Xeon).", "a search for a step's saddles with the learned potential PET-MAD (76 atoms): 617 s on 16 vCPUs (AMD EPYC).", "rev-vdW-DF2 search for a saddle and its ends in our DFT code, with the learned potential PET-MAD choosing the steps, 2 runs (76 atoms): 314 to 494 s each on 16 vCPUs (AMD EPYC).", "rev-vdW-DF2 relaxation of a slab in our DFT code (72 atoms): 34 s on 16 vCPUs (AMD EPYC).", "rev-vdW-DF2 single point on a slab in our DFT code, with a search for lower electronic states, 3 runs (72 to 76 atoms): 15 to 287 s each on 16 vCPUs (AMD EPYC).", "r²SCAN+rVV10 single point on a slab in our DFT code, with a search for lower electronic states, 2 runs (72 to 76 atoms): 139 to 142 s each on 16 vCPUs (AMD EPYC).", "optB88-vdW single point on a slab in our DFT code, with a search for lower electronic states, 2 runs (72 to 76 atoms): 33 to 46 s each on 16 vCPUs (AMD EPYC).", "RPBE single point on a slab in our DFT code, with a search for lower electronic states, 2 runs (72 to 76 atoms): 38 to 66 s each on 16 vCPUs (AMD EPYC, Intel Xeon).", "searches for saddles and their ends with a learned potential, and not DFT (76 atoms): 28 s on one shared H100.", "rev-vdW-DF2 force constants of an adsorbate by finite differences in our DFT code (76 atoms): 338 s on 16 vCPUs (AMD EPYC)."]}